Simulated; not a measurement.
{"formula": "Co2Ti3Sb(PO4)6", "space_group": "P1", "property": "Mössbauer parameters", "of": {"nucleus": "121Sb"}, "method": {"name": "r²SCAN", "program": "dft", "known_error": "In our tests its isomer shifts missed 16 measured ones by 0.5 mm/s on average, and its quadrupole couplings missed 83 measured ones of various elements, three of them Sb's, by 10% in the median."}, "notes": ["The parameters are for atoms at rest. Velocities are for the γ ray of 37.13 keV. They are calculated without the U, on the structure and in the magnetic order that r²SCAN+U gave. The coupling is eQVzz, for the ground level's tabulated quadrupole moment Q of −543 mb (Stone, IAEA, INDC(NDS)-0833, 2021).", "The hyperfine field rests on the calculated magnetic order, leaves out its orbital and dipolar parts, and isn't given as a value. At Sb in Pd₂MnSb it was 15% too large (Phys. Rev. C 13, OSTI 7362589).", "The isomer shift is against InSb, from the density at the nucleus by a straight line that is fitted to the measured shifts of 16 sites. In our tests that line put InSb itself at +0.47 mm/s, and not at zero. How well it ranks similar crystals hasn't been tested.", "Spin–orbit coupling is left out, which can move the gradients at and beside Sb. In our tests it moved some heavy elements' by next to nothing, and Bi's in Bi₂Se₃ by over half.", "The gradients are those of the magnetic state, whose order, uneven filling of the orbitals or slight distortion can give a site a gradient or an asymmetry that the structure's symmetry forbids.", "The remaining notes are on the crystal's structure and ground state.", "In our tests on oxides, the gap in r²SCAN with a U missed measured ones by 0.5 eV on average, and was about as often too wide as too narrow.", "r²SCAN+U can choose the wrong magnetic order, or give one to a crystal that really has none.", "With a U, an order of the d orbitals can distort a crystal far more than it really does."], "caution": "Some of these results are doubtful; see the notes after them.", "values": {"sites": {"Sb": {"isomer_shift_mm_per_s": -10.24, "quadrupole_coupling_mm_per_s": 0.87, "Vzz_1e21_V_per_m2": -1.98, "asymmetry": 0.73, "Vzz_axis": "at 46° to its shortest bond (to O)", "contact_hyperfine_field_T": null}}}, "structure": {"cell": {"a": 8.418, "b": 8.433, "c": 8.46, "alpha": 62.15, "beta": 62.14, "gamma": 62.23}, "sites": [["Co", "1a", 0, 0, 0], ["Co", "1a", 0.4906, 0.5005, 0.5012], ["Ti", "1a", 0.3466, 0.3483, 0.3509], ["Ti", "1a", 0.6453, 0.6472, 0.6414], ["Ti", "1a", 0.8555, 0.8538, 0.856], ["Sb", "1a", 0.157, 0.1559, 0.1474], ["P", "1a", 0.047, 0.749, 0.4529], ["P", "1a", 0.2465, 0.5568, 0.9254], ["P", "1a", 0.4575, 0.049, 0.7431], ["P", "1a", 0.5564, 0.928, 0.2441], ["P", "1a", 0.7441, 0.4556, 0.0452], ["P", "1a", 0.9298, 0.2464, 0.5594], ["O", "1a", 0.0526, 0.9109, 0.2614], ["O", "1a", 0.0877, 0.7511, 0.9327], ["O", "1a", 0.0988, 0.3118, 0.4914], ["O", "1a", 0.1801, 0.4288, 0.9084], ["O", "1a", 0.2382, 0.5915, 0.437], ["O", "1a", 0.2652, 0.0531, 0.9037], ["O", "1a", 0.311, 0.4772, 0.0944], ["O", "1a", 0.4057, 0.598, 0.7342], ["O", "1a", 0.4223, 0.9189, 0.1789], ["O", "1a", 0.4408, 0.2406, 0.5862], ["O", "1a", 0.4847, 0.0965, 0.3074], ["O", "1a", 0.5111, 0.8892, 0.6707], ["O", "1a", 0.5845, 0.4364, 0.2346], ["O", "1a", 0.5923, 0.7357, 0.4034], ["O", "1a", 0.6198, 0.0044, 0.8099], ["O", "1a", 0.6762, 0.512, 0.8814], ["O", "1a", 0.7377, 0.4053, 0.5941], ["O", "1a", 0.7514, 0.9307, 0.0862], ["O", "1a", 0.8082, 0.6185, 0.0052], ["O", "1a", 0.887, 0.6785, 0.5012], ["O", "1a", 0.9059, 0.2643, 0.0493], ["O", "1a", 0.9277, 0.1804, 0.4231], ["O", "1a", 0.9333, 0.0874, 0.7527], ["O", "1a", 0.9995, 0.8119, 0.6186]], "relaxed_in": "r²SCAN+U (U = 2.3 eV on Co and 1.4 eV on Ti)", "starting_structure": "a calculated one from the Alexandria database"}, "ground_state": {"method": "r²SCAN+U", "program": "dft", "energy_above_hull_meV_per_atom": 58, "magnetic_order": "ferrimagnetic", "kind_of_order_is_decided_in_this_method": false}, "notes_on_the_results": {"notes": ["At Sb the calculation gives a contact hyperfine field of +1.6 T, counted as positive along the crystal's net spin moment.", "By Löwdin's projections, Sb's valence shell holds 1.88 s and 1.56 p electrons, of which the p orbital along the axis of Vzz holds 0.53 electrons, and the two across it 0.52 each on average. These counts move charge from anions to cations, so they compare only between sites with like neighbours, and to about 0.03 electron. In our tests an imbalance of under 0.2 electron followed the gradient poorly. In a few test crystals an s electron was worth about −19 mm/s of shift, and a p electron +1.", "By the DFT code in r²SCAN the crystal is a metal, with moments of up to 2.60 μB, so these values are of another state than the DFT code's in r²SCAN+U.", "The remaining notes are on the crystal's structure and ground state.", "The crystal's relaxation began in space group R3 with 36 atoms in the primitive cell, and didn't keep that symmetry.", "The magnetic order is undecided, since the lowest states are too close to rank with confidence.", "The electrons with a U may settle in several states, and this is the lowest that a search found in this cell."]}, "run_times": {"this_property": ["r²SCAN single point, 3 runs (36 atoms, spin-polarised): from 94 s (3×3×3 k-mesh) to 14 min (6×6×6 k-mesh) on 16 vCPUs (AMD EPYC), summing to 26 min.", "r²SCAN single point with electric field gradients, 2 runs (36 atoms, spin-polarised): 5.7 min (5×5×5 k-mesh) and 12 min (6×6×6 k-mesh) on 16 vCPUs (AMD EPYC).", "Together these used 12 vCPU-hours."]}}